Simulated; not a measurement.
{"step": "Ti(NH3)CpCl* → TiCpCl* + NH3*", "abbreviations": {"Cp": "cyclopentadienyl, C5H5"}, "face": "TiN(100)", "about": "Part of a network of reactions for the thermal atomic layer deposition of TiN on itself. The slab was cut from the crystal at rev-vdW-DF2's lattice (a = 4.230 Å), and is 6.4 Å thick, with its lowest 50% of atoms held and N and Ti outermost. In rev-vdW-DF2 it had the lowest surface energy of 6 endings with the film's own formula, of 6 low-index faces that aren't polar, each in its smallest cell. In rev-vdW-DF2's tests of this slab with Cl, CO and an adatom, a finer k-mesh than the energies' moved an energy of adsorption by up to 0.03 eV (1.4%), a wider cell (where the site was the same) by 0.010 eV (0.5%), and more held layers by 0.12 eV (6.2%), where the percentages are of those energies' mean size. Its low work function can bring the program's warning of density in the vacuum, but 7.5 Å more vacuum moved the energies of NH₃, NH₂ and Br by under 0.001 eV (0.1% of their binding). Vibrations are taken on a rigid slab, so by the reduced mass the stretch of a bond to one of its N, other than H's, can be a quarter or more too low.", "method": "Plane-wave PAW DFT in our DFT code. rev-vdW-DF2 made the structures and vibrations, from starts that learned potentials proposed, and r²SCAN+rVV10, optB88-vdW and RPBE are single points on those structures. optB88-vdW is close kin to rev-vdW-DF2, so their agreement shows little, and RPBE has no dispersion, so it binds large fragments too weakly. A star marks what is adsorbed. Each fragment is alone in its cell on a clean face, where a film that grows is crowded and rough. Energies are electronic, with no zero-point energy unless they say so. The slab is Ti48N48, with its lowest 48 atoms held, in a cell of 1.07 nm² by 25 Å, with a dipole correction. Its k-mesh is 2×2 shifted for structures and 3×3 for energies, which are extrapolated from a Gaussian smearing of 0.2 eV. Each energy had a search for lower electronic states. rev-vdW-DF2's also tested for a magnet, and the other methods have spin only where it found one. Wavenumbers are with the slab held still, so by the reduced mass the stretch of a bond to one of its atoms is too low, by up to about half where that atom is much the lighter. Reactants and products are each at their lowest found, and apart, from runs that aren't among those timed here. Atoms count as bonded within 1.22 times the sum of their covalent radii plus 0.1 Å, and hollows of different stacking aren't told apart.", "search": "The learned potential PET-MAD began 18 scans and 40 guesses with the bonds half made, and refined the lowest, which it also tried at 24 other places. Another learned potential climbed from 32 copies of the lowest tops. DFT tried 3 of the lowest paths, and a lower one may exist. Moves between sites and conformers are taken to be faster than the step. One calculator jumped between all these structures, which is the likely cause of any warning on its trajectory's energy.", "known_errors": ["Against 15 barriers of small molecules on Ru, Rh, Ir and NiAl, derived from measurements (three are those of functionals that match molecular beams, one of them RPBE), the mean absolute error was 0.41 eV (46% of the mean size) in rev-vdW-DF2, 0.50 (55%) in r²SCAN+rVV10, 0.35 (39%) in optB88-vdW and 0.16 (18%) in RPBE. On average rev-vdW-DF2 put the 7 from the gas 0.56 eV (77%) too low, the 5 splittings on the surface 0.29 eV (31%) too low and the 3 recombinations 0.28 eV (22%) too high. In rev-vdW-DF2, 29 differences between them of over 0.2 eV (0.87 on average) were 58% off, and 86% had the right sign. So rev-vdW-DF2 missed our pass mark (0.2 eV and 25%, with differences under 50% off and 85% right in sign). RPBE met it. Trends between faces are barely tested. No measured case had a halogen, a precursor or a large ligand, or was on Mo or a silicide.", "In all 26 whole reactions that were checked against tabulated enthalpies (of metal halides, carbonyls and RuO₄), all four methods put the way from the gaseous precursor to the film too far uphill, by a mean 1.6 to 1.9 eV a molecule (47% to 57% of the mean size). Their spread doesn't show this error, and how it's shared among the steps is unknown.", "A random 162 steps were searched again on PET-MAD alone, about three times as hard and from another seed. In rev-vdW-DF2 its top was over 0.1 eV lower (about 14% of a typical barrier) in 24, and that much higher in 11. Only 10 of the lower ones were converged saddles that lead to the products, and those were at most 0.5 eV lower.", "As a test of the program alone, VASP made r²SCAN+rVV10 single points on the same structures for 1099 steps of smaller fragments without spin. Its barriers differed from our DFT code's by a mean 0.004 eV (0.6% of their mean size), and by at most 0.03."], "outcome": "The top is a saddle that was converged on DFT's forces, with a negative curvature along its mode. DFT relaxations from its two sides gave the structures before and after it. Those could stop at 0.05 eV/Å, so either may be a shelf and no true minimum.", "top_above_the_reactants_eV": {"rev-vdW-DF2": 0.09, "r²SCAN+rVV10": 0.07, "optB88-vdW": 0.08, "RPBE": 0.05, "range": "0.04 eV, of values near zero (0.02 eV without RPBE)"}, "reaction_energy_eV": {"rev-vdW-DF2": -0.24, "r²SCAN+rVV10": -0.17, "optB88-vdW": -0.24, "RPBE": -0.32, "range": "0.15 eV, 62% of their mean size (0.07 eV without RPBE)", "signs": "agree"}, "rates": {"about": "By transition-state theory, at kT/h over the highest in free energy of the top and the two sides, with no tunnelling, diffusion or count of equivalent paths. Where two fragments meet, a constant is per site, and is to be multiplied by both coverages. The adsorbate's atoms vibrate harmonically on a rigid slab, with imaginary modes and those under 50 cm⁻¹ raised to that, which understates the entropy of what is loosely bound.", "°C": [200, 300, 400], "forward": {"rev-vdW-DF2_zero_point_change_to_the_top_eV": -0.03, "rev-vdW-DF2_prefactor_over_the_top_at_300_°C_per_s": "6.4e+12", "log10_rate_constant_per_s": {"rev-vdW-DF2": [12.0, 12.2, 12.3], "r²SCAN+rVV10": [12.2, 12.4, 12.5], "optB88-vdW": [12.2, 12.3, 12.4], "RPBE": [12.5, 12.6, 12.7], "range": [0.5, 0.4, 0.4], "range_without_RPBE": [0.2, 0.2, 0.2]}}, "backward": {"rev-vdW-DF2_zero_point_change_to_the_top_eV": -0.02, "rev-vdW-DF2_prefactor_over_the_top_at_300_°C_per_s": "1.5e+12", "log10_rate_constant_per_s": {"rev-vdW-DF2": [8.8, 9.4, 9.8], "r²SCAN+rVV10": [9.8, 10.2, 10.5], "optB88-vdW": [9.0, 9.5, 9.9], "RPBE": [8.5, 9.1, 9.6], "range": [1.3, 1.1, 0.9], "range_without_RPBE": [1.0, 0.8, 0.7]}}}, "in_rev-vdW-DF2": {"apart": {"Ti(NH3)CpCl*": "Ti to 1 N and 4 Ti; Cl to 1 Ti", "TiCpCl*": "Ti to 1 N and 4 Ti; C to 1 Ti; Cl to 1 Ti", "NH3*": "N to 1 Ti"}, "along_the_path": {"before": {"eV_against_the_top_on_the_structures_mesh": -0.09, "parting_Ti1–N13_Å": 2.32, "bonded": "Ti to 1 N and 4 Ti; Cl to 1 Ti"}, "top": {"eV_against_the_top_on_the_structures_mesh": 0.0, "parting_Ti1–N13_Å": 2.73, "bonded": "Ti to 1 N and 4 Ti; Cl to 1 Ti; N to 1 Ti"}, "after": {"eV_against_the_top_on_the_structures_mesh": -0.02, "parting_Ti1–N13_Å": 3.04, "bonded": "Ti to 1 N and 4 Ti; Cl to 1 Ti; N to 1 Ti"}}, "at_the_top": {"bonds_to_the_slab_Å": {"Ti1–N(s)": [2.01], "Ti1–Ti(s)": [2.93, 3.02, 3.06, 3.16], "Cl12–Ti(s)": [2.57], "N13–Ti(s)": [2.41]}, "own_bonds_Å": {"Ti1–C2": 2.37, "Ti1–C4": 2.33, "C2–C4": 1.42, "Ti1–C6": 2.33, "C4–C6": 1.43, "Ti1–C8": 2.37, "C6–C8": 1.43, "Ti1–C10": 2.4, "C2–C10": 1.42, "C8–C10": 1.42, "Ti1–Cl12": 2.38}, "bader_charge_e": 0.02, "bader_charges_e": {"Ti1": 1.38, "C2": -0.13, "C4": -0.17, "C6": -0.23, "C8": -0.16, "C10": -0.14, "Cl12": -0.7, "N13": -1.14}, "work_function_eV": {"clean": 3.17, "with_it": 3.04}, "d_band_centre_of_the_bonded_atoms_when_clean_eV": 0.79, "moment_of_the_cell_μB": 0.95, "largest_move_of_a_slab_atom_Å": 0.13, "wavenumbers_cm-1": "65i 53 80 82 92 109 130 167 173 195 208 240 263 300 333 371 445 538 587 591 740 766 776 809 823 854 867 978 994 1039 1050 1105 1110 1234 1338 1353 1403 1414 1574 1580 3071 3109 3124 3134 3145 3236 3368 3445", "structure_Å": "Ti1 0.00 0.00 2.05; C2 -0.64 1.19 4.00; H3 0.01 1.97 4.38; C4 -1.64 1.35 3.01; H5 -1.96 2.29 2.57; C6 -2.22 0.06 2.76; H7 -3.11 -0.15 2.16; C8 -1.56 -0.88 3.61; H9 -1.81 -1.93 3.67; C10 -0.59 -0.18 4.37; H11 0.10 -0.62 5.09; Cl12 2.31 0.33 2.53; N13 0.86 -2.58 2.30; H14 0.21 -2.57 3.08; H15 1.00 -3.57 2.03; H16 1.76 -2.20 2.62; Ti(s) -0.33 1.98 -0.09; Ti(s) 2.22 0.26 -0.04; Ti(s) -2.05 -0.58 -0.10; Ti(s) 0.51 -2.29 -0.07; N(s) 0.09 -0.16 0.05"}}, "run_times": ["a search for a fragment's poses with the learned potential PET-MAD (112 atoms): 757 s on 16 vCPUs (Intel Xeon).", "a search for a step's saddles with the learned potential PET-MAD (112 atoms): 2,175 s on 16 vCPUs (Intel Xeon).", "rev-vdW-DF2 search for a saddle and its ends in our DFT code, with the learned potential PET-MAD choosing the steps, 2 runs (112 atoms): 782 to 4,350 s each on 16 vCPUs (AMD EPYC).", "rev-vdW-DF2 relaxation of a slab in our DFT code (96 atoms): 72 s on 16 vCPUs (Intel Xeon).", "rev-vdW-DF2 single point on a slab in our DFT code, with a search for lower electronic states, 2 runs (96 atoms): 53 to 339 s each on 16 vCPUs (AMD EPYC, Intel Xeon).", "r²SCAN+rVV10 single point on a slab in our DFT code, with a search for lower electronic states (96 atoms): 141 s on 16 vCPUs (AMD EPYC).", "optB88-vdW single point on a slab in our DFT code, with a search for lower electronic states (96 atoms): 53 s on 16 vCPUs (AMD EPYC).", "RPBE single point on a slab in our DFT code, with a search for lower electronic states (96 atoms): 125 s on 16 vCPUs (Intel Xeon).", "searches for saddles and their ends with a learned potential, and not DFT (112 atoms): 41 s on one shared H100.", "rev-vdW-DF2 single point on a slab in our DFT code, with a search for lower electronic states (112 atoms): 301 s on 32 vCPUs (AMD EPYC).", "r²SCAN+rVV10 single point on a slab in our DFT code, with a search for lower electronic states (112 atoms): 349 s on 32 vCPUs (Intel Xeon).", "optB88-vdW single point on a slab in our DFT code, with a search for lower electronic states (112 atoms): 264 s on 32 vCPUs (AMD EPYC).", "RPBE single point on a slab in our DFT code, with a search for lower electronic states (112 atoms): 427 s on 32 vCPUs (Intel Xeon).", "rev-vdW-DF2 force constants of an adsorbate by finite differences in our DFT code, 3 runs (112 atoms): 725 to 3,094 s each on 16 vCPUs (AMD EPYC, Intel Xeon)."]}